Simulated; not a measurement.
{"formula": "CaFeP4O12", "space_group": "C2/c", "property": "band gap and magnetic moments under pressure", "method": {"name": "r²SCAN+U (U = 2.5 eV on Fe), from cells of slightly less and more volume with the shape and atoms relaxed, at 0 K", "program": "dft", "known_error": "In our tests of r²SCAN on nine mostly stiff crystals without moments, the gap's dE/d ln V was on average 1.0 eV from the measured one and its dE/dP 7 meV per GPa, though a soft crystal's error per GPa can be many times that, and those tests say nothing of a magnet's slopes."}, "notes": ["The remaining notes are on the crystal's structure and ground state.", "In our tests on oxides, the gap in r²SCAN with a U missed measured ones by 0.5 eV on average, and was about as often too wide as too narrow.", "r²SCAN+U can choose the wrong magnetic order, or give one to a crystal that really has none."], "caution": "Some of these results are doubtful; see the notes after them.", "structure": {"cell": {"a": 12.355, "b": 8.741, "c": 9.964, "beta": 119.43}, "sites": [["Ca", "4e", 0, 0.549, 0.25], ["Fe", "4c", 0.25, 0.25, 0], ["P", "8f", 0.0043, 0.2208, 0.472], ["P", "8f", 0.1912, 0.0021, 0.6982], ["O", "8f", 0.0402, 0.3595, 0.4198], ["O", "8f", 0.0522, 0.2392, 0.9252], ["O", "8f", 0.0871, 0.1198, 0.1756], ["O", "8f", 0.1233, 0.1119, 0.5523], ["O", "8f", 0.2098, 0.4214, 0.8209], ["O", "8f", 0.2294, 0.0854, 0.8438]], "relaxed_in": "r²SCAN+U (U = 2.5 eV on Fe)", "starting_structure": "a calculated one from the Materials Project"}, "values": {"gap_slope_with_pressure_meV_per_GPa": 5.5, "gap_slope_with_log_volume_eV": -0.28, "least_direct_gap_slope_with_log_volume_eV": -0.28, "log_moment_slope_with_log_volume": 0.0, "hydrostatic_bulk_modulus_GPa": 51.4}, "ground_state": {"method": "r²SCAN+U", "program": "dft", "energy_above_hull_meV_per_atom": 0, "band_gap_eV": 3.79, "magnetic_order": "antiferromagnetic"}, "notes_on_the_results": {"notes": ["With 2% less and more volume (steps of 0.02 in ln V), and the shape and atoms relaxed, in the same magnetic order, the pressure changes by +1.06 and −1.00 GPa, which is a bulk modulus of 51.4 GPa. Each 1% of volume changes a by 0.41%, b by 0.12% and c by 0.43%, and the angles too.", "The r²SCAN+U gap changes by +4 meV when squeezed and by −7 meV when stretched, so dE/d ln V is −0.28 eV and dE/dP is 5.5 meV per GPa.", "The gap stays direct, so the least direct gap has nearly the same slope.", "The integral of the spin density's size, which is 0.22 μB per atom, changes by −0.01% when squeezed and by +0.01% when stretched, so d ln m/d ln V is 0.00.", "A slope of under 1 eV in the volume is within the method's error, so even its sign is unsure."]}, "run_times": {"this_property": ["r²SCAN+U relaxation in a fixed cell, 9 runs (36 atoms, 84 k-points, spin-polarised): from 73 s (2 steps) to 3.7 min (8 steps) on 16 vCPUs (AMD EPYC), summing to 24 min.", "r²SCAN+U single point with band energies, 3 runs (36 atoms, 84 k-points, bands at 81 k-points, spin-polarised): 79 to 97 s each on 16 vCPUs (AMD EPYC), summing to 4.5 min.", "Together these used 7.6 vCPU-hours."]}}